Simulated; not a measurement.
{"formula": "LaRhGa11", "space_group": "C2/m", "property": "orbital make-up of the electronic states", "method": {"name": "r²SCAN, with Löwdin's projections of the states", "program": "our DFT code", "known_error": "In our tests on 61 crystals, our DFT code and VASP agreed within 0.05 eV on a centre and 1 point on a share nine times in ten, but another choice of orbitals often changes a share by 10 to 60% of itself, and typically moves a centre by 0.1 eV, or by 0.3 for an early metal's d and 0.7 for a metal's p."}, "notes": ["Our DFT code projects the states on free atoms' orbitals, made orthogonal by Löwdin's method, and our own script averages over energy, so counts and shares are approximate.", "A shell's centre is the mean energy of the middle 80% of its filled states, over all its element's atoms, and its marks are the means around their 10% and 90% points. Its count includes its share of the bonds, so a formally empty shell has one too.", "Energies are from the Fermi level, and states are counted down to −12 eV, or −17 for La 5d, Ga 4s and Ga 4p. A shell may have gaps between its marks, so its centre is a mean and needn't be a level. Weight in a distant band can pull a mark far out, and the centre too.", "Densities of states are of both spins, and are converged to about 5%, except beside narrow peaks and in dips. Those at the Fermi level are averaged over about 0.1 eV, so beside a steep edge they take in its tail.", "The rest of the states lies in shells that aren't named, such as most elements' outer s, or in no orbital, as between the atoms. Most metals' empty p shells aren't projected on, so their neighbours' counts and shares take in part of that weight.", "The d shell of La is wide enough to take in part of the neighbours' states, so its weight in the filled states and at the Fermi level can be too high.", "The f shell of La is empty in the free atom, so its count is mixed in from other states, and its weight in the filled states and at the Fermi level depends much on the projection."], "structure": {"cell": {"a": 5.161, "b": 12.209, "c": 7.849, "beta": 108.28}, "sites": [["La", "2a", 0, 0, 0], ["Rh", "2d", 0, 0.5, 0.5], ["Ga", "2c", 0, 0, 0.5], ["Ga", "4e", 0.25, 0.25, 0], ["Ga", "8j", 0.1224, 0.3885, 0.2389], ["Ga", "8j", 0.2027, 0.1747, 0.3682]], "relaxed_in": "r²SCAN", "starting_structure": "a calculated one from the Alexandria database"}, "values": {"filled_shells": {"La 5d": {"electrons_per_atom": 2.1, "centre_eV": -2.62, "lower_mark_eV": -7.3, "upper_mark_eV": -0.5}, "La 4f": {"electrons_per_atom": 0.2, "centre_eV": -1.2, "lower_mark_eV": -4.3, "upper_mark_eV": -0.1}, "Rh 4d": {"electrons_per_atom": 8.4, "centre_eV": -2.98, "lower_mark_eV": -5.4, "upper_mark_eV": -1.2}, "Ga 4s": {"electrons_per_atom": 1.1, "centre_eV": -5.95, "lower_mark_eV": -10.4, "upper_mark_eV": -1.3}, "Ga 4p": {"electrons_per_atom": 1.9, "centre_eV": -4.24, "lower_mark_eV": -9.3, "upper_mark_eV": -0.8}}, "states_at_the_fermi_level_per_eV_per_atom": 0.35, "mean_states_per_eV_per_atom_in_ranges_from_the_fermi_level": {"−1.5 to 0 eV": 0.4, "−0.3 to 0 eV": 0.34, "0 to 0.3 eV": 0.34, "0 to 1.5 eV": 0.4}, "shares_at_the_fermi_level_percent": {"Ga 4p": 52, "Ga 4s": 22, "La 5d": 9, "Rh 4d": 9, "La 4f": 4, "the rest": 3}, "states_at_the_fermi_level_per_eV_per_atom_of_its_element": {"La 5d": 0.43, "La 4f": 0.17, "Rh 4d": 0.41, "Ga 4s": 0.091, "Ga 4p": 0.22}}, "ground_state": {"method": "r²SCAN", "program": "our DFT code", "energy_above_hull_meV_per_atom": 134, "magnetic_order": "none"}, "notes_on_the_results": {"notes": ["Within 1.5 eV of the Fermi level the density of states, per eV and atom and averaged over about 0.1 eV, is highest (0.57) at the upper end of that range. Within 1.5 eV of the Fermi level it is lowest (0.33) at −0.25 eV."]}, "run_times": {"this_property": ["Our DFT code, r²SCAN single point with density of states (13 atoms, 320 k-points, 2,025-point k-mesh for the density of states): 2.0 min on 16 vCPUs (Intel Xeon)."]}}